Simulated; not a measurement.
{"formula": "TiCuBi", "space_group": "Pmma", "property": "one free layer's structure and bands, and the energy to peel it off the crystal", "method": {"name": "r²SCAN+rVV10", "program": "dft", "known_error": "Layers with moments or a Hubbard U are all but untested against measurement, and in our tests of r²SCAN+rVV10 on others its exfoliation energies lay within the wide scatter of measurements for three crystals and 35% under the one measurement for a fourth, and of gapless layers only graphene has been compared, whose work function it put 0.3 eV too low."}, "notes": ["The layer's values leave out spin–orbit coupling.", "The free layer keeps the order of spins that it has within the crystal, and no other was tried.", "r²SCAN can give a metal moments that the real one lacks, so the layer's may be false, and so may the bands that it has with them.", "The layer was relaxed with about 14 Å of vacuum between its images, keeping its symmetry, and wasn't tested for distortions or unstable vibrations. Its cell is converged to about 0.3% by its stress, with any steps made between relaxations in fixed cells.", "The space group and the ground state are the bulk crystal's, as are the sizes of the errors in the later notes, though their warnings about the method hold for the layer too.", "The remaining notes are on the crystal's structure and ground state.", "r²SCAN+rVV10 can give a metal moments that are too large, or that the real one lacks, and can choose the wrong order."], "caution": "Some of these results are doubtful; see the notes after them.", "values": {"exfoliation_energy_meV_per_Å2": 28.1, "exfoliation_energy_meV_per_atom": 59, "exfoliation_energy_from_a_better_stacking_meV_per_Å2": 29.9, "layer_band_gap_eV": 0.0, "layer_states_at_fermi_level_per_eV_per_atom": 0.49, "layer_work_function_eV": 4.12, "layer_magnetic_order": "ferromagnetic", "layer_net_moment_μB_per_formula_unit": 0.73, "layer_thickness_between_outermost_nuclei_Å": 6.59, "layer_strain_when_freed_percent": 0.0, "layer_spacing_in_the_crystal_Å": 9.93, "shortest_contact_between_layers_Å": 3.89}, "structure": {"free_layer": {"layer_group_in_its_standard_setting": "pmma", "cell": {"a": 3.087, "b": 4.051, "gamma": 90.0}, "columns": ["element", "x", "y", "height_Å", "moment_within_its_sphere_μB"], "atoms": [["Ti", 0.0, 0.75, -1.499, 0.52], ["Ti", 0.0, 0.25, 1.499, 0.52], ["Cu", 0.5, 0.25, -0.634, 0.07], ["Cu", 0.5, 0.75, 0.634, 0.07], ["Bi", 0.5, 0.25, -3.296, -0.01], ["Bi", 0.5, 0.75, 3.296, -0.01]], "relaxed_in": "r²SCAN+rVV10"}, "bulk_crystal": {"cell": {"a": 4.051, "b": 3.087, "c": 9.932}, "sites": [["Ti", "2e", 0.25, 0, 0.1502], ["Cu", "2f", 0.25, 0.5, 0.936], ["Bi", "2f", 0.25, 0.5, 0.6669]], "relaxed_in": "r²SCAN+rVV10", "starting_structure": "a calculated one from the Alexandria database"}}, "ground_state": {"method": "r²SCAN+rVV10", "program": "dft", "energy_above_hull_meV_per_atom": 83, "magnetic_order": "ferromagnetic", "kind_of_order_is_decided_in_this_method": false}, "notes_on_the_results": {"notes": ["By an estimate from runs of rigid layers, the crystal would gain 1.8 meV/Å² by sliding its layers to another stacking.", "The shortest contact between the crystal's layers is Bi–Bi, which may be partly a chemical bond, unlike those in the van der Waals crystals of our tests.", "The remaining notes are on the crystal's structure and ground state.", "The magnetic order is undecided, since the lowest states are too close to rank with confidence."]}, "run_times": {"this_property": ["r²SCAN+rVV10 single point, 16 runs (6 atoms, spin-polarised): from 11 s (252 k-points, cell with vacuum) to 2.9 min (1,764 k-points) on 16 vCPUs, summing to 15 min.", "r²SCAN+rVV10 relaxation in a fixed cell, 3 runs (6 atoms, 252 k-points, spin-polarised, cell with vacuum): from 18 s to 21 s (both of those: 4 steps) on 16 vCPUs (AMD EPYC), summing to 57 s.", "r²SCAN+rVV10 single point with band energies (6 atoms, 252 k-points, bands at 192 k-points, spin-polarised, cell with vacuum): 18 s on 16 vCPUs (AMD EPYC).", "Together these used 4.4 vCPU-hours."]}}